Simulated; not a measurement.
{"formula": "UNpMnFe", "space_group": "F-43m", "property": "plasma frequency and Fermi velocity", "method": {"name": "r²SCAN", "program": "The DFT code and BoltzTraP2 26.3.1", "known_error": "In our tests on 28 metals, its plasma frequencies missed the measured ones by 13% in the median and were mostly too high, most of all in the magnets Fe and FeSn, at 1.7 and 2.6 times the measured."}, "notes": ["BoltzTraP2 interpolated the bands from 256 irreducible k-points. The sums over the Fermi surface are at 300 K, without spin–orbit coupling. The plasma frequency is Drude's, unscreened. All electrons are taken to have one mean free path λ, which isn't calculated. Correlations that make electrons heavier are left out.", "In reality an actinide's 5f bands are much changed by spin–orbit coupling and by correlation, which are left out, so these figures are only a rough guide wherever those bands reach the Fermi level.", "These are the figures of the magnetic order that is given, and can change much with that order.", "The remaining notes are on the crystal's structure and ground state.", "A partly filled 5f shell has several states in r²SCAN, and a calculation can end in one that is up to 0.1 eV per atom above the lowest, with another gap and another ranking of the magnetic orders. In our tests, r²SCAN's volumes for metals with moments on uranium, plutonium or americium ran from 6% too small to 15% too large.", "The ground state's moments on uranium and neptunium are the spins alone, without the orbital moments that spin–orbit coupling brings. The real moments on uranium and neptunium, and their order, may be quite different, and in many such metals they vanish.", "DFT can miss strong correlation in the 5f bands of uranium and neptunium, so the real states at the Fermi level may be quite different.", "r²SCAN can give a metal moments that are too large, or that the real one lacks, and can choose the wrong order."], "structure": {"cell": {"a": 6.39}, "sites": [["U", "4a", 0, 0, 0], ["Np", "4c", 0.25, 0.25, 0.25], ["Mn", "4d", 0.75, 0.75, 0.75], ["Fe", "4b", 0.5, 0.5, 0.5]], "relaxed_in": "r²SCAN", "starting_structure": "a calculated one from the Alexandria database"}, "values": {"plasma_frequency_eV": 2.4, "rms_fermi_velocity_1e5_m_per_s": 1.85, "resistivity_times_mean_free_path_1e-16_ohm_m2": 17.7, "spin_polarisation_of_current_percent": 94}, "ground_state": {"method": "r²SCAN", "program": "dft", "energy_above_hull_meV_per_atom": 0, "magnetic_order": "ferrimagnetic"}, "notes_on_the_results": {"notes": ["The mean plasma frequency is 2.37 eV for the spin of the positive moments and 0.40 eV for the spin of the negative moments, which add in squares. In these sums the two spins have 1.03 and 0.03 states per eV and atom, with root-mean-square velocities of 1.85 and 1.95 × 10⁵ m/s. With one relaxation time, the current's spin polarisation is 94%, in favour of the spin of the positive moments."]}, "run_times": {"this_property": ["r²SCAN single point with band energies, 3 runs (4 atoms, 15×15×15 k-mesh, spin-polarised): from 3.0 min (bands at 47 k-points) to 3.3 min (bands at 256 k-points) on 4 vCPUs (Intel Xeon), summing to 9.5 min.", "r²SCAN single point with band energies, 2 runs (4 atoms, 15×15×15 k-mesh, bands at 320 k-points, spin-polarised): 31 to 50 s each on 16 vCPUs (Intel Xeon).", "BoltzTraP2, band interpolation and Boltzmann transport, 3 runs (4 atoms, 9 bands): from 6 s (256 irreducible k-points) to 9 s (120 irreducible k-points) on 4 vCPUs (AMD EPYC), summing to 23 s.", "Together these used 61 vCPU-minutes."]}}